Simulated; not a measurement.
{"formula": "Nb2PtS6", "space_group": "C2/m", "property": "plasma frequency and Fermi velocity", "method": {"name": "r²SCAN+rVV10", "program": "The DFT code and BoltzTraP2 26.3.1", "known_error": "In our tests on 28 metals, its plasma frequencies missed the measured ones by 13% in the median and were mostly too high, most of all in the magnets Fe and FeSn, at 1.7 and 2.6 times the measured."}, "notes": ["BoltzTraP2 interpolated the bands from 908 irreducible k-points. The sums over the Fermi surface are at 300 K, without spin–orbit coupling. The plasma frequency is Drude's, unscreened. All electrons are taken to have one mean free path λ, which isn't calculated. Correlations that make electrons heavier are left out."], "values": {"plasma_frequency_eV": 2.21, "rms_fermi_velocity_1e5_m_per_s": 5.49, "resistivity_times_mean_free_path_1e-16_ohm_m2": 56.2, "lowest_plasma_frequency_eV": 0.21, "highest_plasma_frequency_eV": 3.63, "resistivity_times_mean_free_path_along_best_axis_1e-16_ohm_m2": 21.3, "resistivity_times_mean_free_path_along_worst_axis_1e-16_ohm_m2": null}, "structure": {"cell": {"a": 11.921, "b": 3.279, "c": 9.964, "beta": 116.04}, "sites": [["Pt", "2a", 0, 0, 0], ["Nb", "4i", 0.317, 0, 0.7083], ["S", "4i", 0.0103, 0, 0.2397], ["S", "4i", 0.2171, 0, 0.1261], ["S", "4i", 0.3392, 0, 0.4587]], "relaxed_in": "r²SCAN+rVV10", "starting_structure": "a calculated one from the Open Quantum Materials Database"}, "ground_state": {"method": "r²SCAN+rVV10", "program": "dft", "energy_above_hull_meV_per_atom": 1, "magnetic_order": "none"}, "notes_on_the_results": {"notes": ["The plasma frequency is 3.63 eV along b, 1.19 at 10° from the normal to the ab plane and 0.21 at 10° from a, with a root mean square of 2.21. On their own k-mesh, these sums have 0.12 states per eV and atom at the Fermi level.", "The resistivity times λ is 21.3 × 10⁻¹⁶ Ω m² along b, 159 at 10° from the normal to the ab plane and 5200 at 10° from a, with a harmonic mean of 56.2. A product of over 999 isn't given as a value, since it is only rough, and the k-mesh's noise can make it far too low."]}, "run_times": {"this_property": ["r²SCAN+rVV10 single point with band energies, 5 runs (9 atoms, 288 k-points): from 10 s (bands at 125 k-points) to 22 s (bands at 908 k-points) on 16 vCPUs (AMD EPYC), summing to 62 s.", "BoltzTraP2, band interpolation and Boltzmann transport, 3 runs (9 atoms, 3 bands): from 3 s (125 irreducible k-points) to 5 s (908 irreducible k-points) on 4 vCPUs (AMD EPYC), summing to 11 s.", "Together these used 17 vCPU-minutes."]}}